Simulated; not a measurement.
{"formula": "Ti3AlC2", "space_group": "P6_3/mmc", "property": "sound speeds, the Debye temperature, and rough estimates of the thermal conductivity", "method": {"name": "Christoffel's equation for sound, starting from the crystal as relaxed in r²SCAN+D3", "program": "dft", "run_in": "r²SCAN+D3", "by_quantity": ["Debye temperature, longitudinal speed of sound, transverse speed of sound: r²SCAN+D3, from the elastic constants"], "in_general": "The elastic constants, from strained cells in the ground state's own method, give the speeds and the Debye temperature. Cahill's model gives the conductivity of a glass, and Slack's formula a rough one for the crystal, with no scattering calculated and the anharmonicity guessed from Poisson's ratio. In our test on 51 measured crystals, with r²SCAN's elastic constants, Slack's was typically off by a factor of 2.6, either way. The ground state's own program gives the stresses. Our own scripts fit the elastic constants to them, and apply the published formulas."}, "values": {"longitudinal_sound_speed_of_a_polycrystal_in_km/s": 9.21, "shear_sound_speed_of_a_polycrystal_in_km/s": 5.77, "Debye_mean_of_the_sound_speeds_in_km/s": 6.35, "highest_sound_speed_in_any_direction_in_km/s": 9.52, "lowest_sound_speed_in_any_direction_in_km/s": 5.61, "acoustic_impedance_of_a_polycrystal_in_MRayl": 39.8, "Debye_temperature_from_the_elastic_constants_in_K": 815, "least_lattice_thermal_conductivity_at_300_K_by_Cahill's_model_in_W/(m_K)": 1.5, "lattice_thermal_conductivity_at_300_K_by_Slack's_formula_in_W/(m_K)": null}, "structure": {"cell": {"a": 3.054, "c": 18.522}, "sites": [["Ti", "2a", 0, 0, 0], ["Ti", "4f", "1/3", "2/3", 0.1276], ["Al", "2b", 0, 0, 0.25], ["C", "4f", "1/3", "2/3", 0.5696]], "relaxed_in": "r²SCAN+D3", "starting_structure": "a calculated one from the Materials Project"}, "notes_on_the_results": {"notes": ["Sound, from the elastic constants by the DFT code's r²SCAN+D3: in a polycrystal 9.21 km/s lengthwise and 5.77 in shear, from a bulk modulus of 175 GPa, a shear modulus of 144 GPa and a density of 4.32 g/cm³. Its acoustic impedance is 39.8 MRayl.", "The three waves' speeds in km/s are 9.52, 5.98 and 5.61 along a; 8.76, 5.61 and 5.61 along c. Over all directions they range from 5.61 to 9.52.", "Debye temperature: 815 K, from a mean speed of 6.35 km/s, which is over the single crystal's directions and weights the slowest waves most.", "Cahill's model gives 1.50 W/(m K) at 300 K for the conductivity that its lattice would have as a glass, which is roughly the least that it could have.", "In r²SCAN+D3 it is a metal, whose electrons carry and scatter heat, so Slack's estimate is left out."]}, "run_times": {"this_calculation": ["r²SCAN+D3 relaxation in a fixed cell for the elastic constants, 4 runs (12 atoms, 1,936 k-points): from 43 s to 3.1 min (both of those: 5 steps) on 16 vCPUs, summing to 6.3 min."]}}